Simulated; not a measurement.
{"formula": "V5Si3", "space_group": "I4/mcm", "property": "relaxed structure and ground state", "method": {"name": "optB88-vdW", "program": "VASP 6.6.1", "in_general": "The crystal is relaxed with density functional theory in VASP, a plane-wave PAW code, using optB88-vdW, a nonlocal van der Waals functional, with spin. DFT starts from a learned potential's guess (PET-MAD or PET-OMat) where that lies near the starting structure, and from the starting structure too where the guess goes far. A few collinear magnetic orders are tried wherever a moment survives, and the relaxation keeps the starting symmetry unless such an order lowers it. All this is at 0 K, for perfectly ordered crystals, without zero-point energy, spin–orbit coupling or a Hubbard U. VASP gives the energies, forces and stresses, and our own optimiser moves the atoms and the cell, with the stress corrected for the finite cutoff."}, "values": {"volume_Å3_per_atom": 13.06, "density_g_per_cm3": 5.39, "formation_energy_eV_per_atom": -0.499, "band_gap_eV": 0.0, "magnetic_order": "none"}, "structure": {"cell": {"a": 9.399, "c": 4.729}, "sites": [["V", "4b", 0, 0.5, 0.25], ["V", "16k", 0.0748, 0.2253, 0], ["Si", "4a", 0, 0, 0.25], ["Si", "8h", 0.1656, 0.6656, 0]], "relaxed_in": "optB88-vdW", "starting_structure": "a measured one from the Crystallography Open Database", "before_relaxation": {"space_group": "I4/mcm", "cell": {"a": 9.429, "c": 4.756}, "sites": [["V", "4b", 0, 0.5, 0.25], ["V", "16k", 0.074, 0.223, 0], ["Si", "4a", 0, 0, 0.25], ["Si", "8h", 0.17, 0.67, 0]]}}, "measured": ["Measured at an unlisted temperature: a = 9.429 Å and c = 4.756 Å (Acta Chemica Scandinavica 9, 1107, 1955; COD 1539602). The relaxed volume is 1.2% smaller. In the measured cell, the relaxed fractional coordinates put every atom within 0.06 Å of its measured place."], "notes_on_the_results": {"notes": ["Relaxed V₅Si₃: space group I4/mcm, 16 atoms in the primitive cell, 13.06 Å³ per atom, 5.39 g/cm³", "Neighbours: V1 has 10 V (2 at 2.36 and 8 at 2.93 Å) and 4 Si at 2.50 Å. V2 has 6 Si at 2.48 to 2.72 Å and 9 V at 2.66 to 3.16 Å. Si1 has 2 Si at 2.36 Å and 8 V at 2.52 Å. Si2 has 10 V (2 at 2.48, 4 at 2.50 and 4 at 2.72 Å).", "Formation energy: −0.499 eV per atom, from bcc V (space group Im-3m) and Si (space group Fd-3m).", "Magnetism: no moments. No lower state came from starting with parallel or opposed spins.", "Band gap (optB88-vdW): none, so it is a metal. The density of states at the Fermi level, averaged over about 0.1 eV, is 0.65 per eV per atom."]}, "run_times": {"this_calculation": ["VASP, optB88-vdW single point, 16 runs: from 56 s (16 atoms, 24 k-points, spin-polarised, light settings) to 8.7 min (32 atoms, 80 k-points, spin-polarised, light settings) on 32 vCPUs, summing to 54 min.", "The learned potential PET-OMat, finite-difference Hessian to precondition DFT's relaxation (16 atoms): 10 s on 4 vCPUs (AMD EPYC).", "VASP, optB88-vdW relaxation (16 atoms, 160 k-points, 3 steps): 4.8 min on 32 vCPUs (AMD EPYC).", "VASP, optB88-vdW single point with band energies (16 atoms, 320 k-points, bands at 82 k-points): 4.3 min on 32 vCPUs (Intel Xeon).", "Together these used 34 vCPU-hours."]}}